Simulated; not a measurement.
{"formula": "TaMn5Al4", "space_group": "P4/mmm", "property": "orbital make-up of the electronic states", "method": {"name": "r²SCAN, with Löwdin's projections of the states", "program": "our DFT code", "known_error": "In our tests on 61 crystals, our DFT code and VASP agreed within 0.05 eV on a centre and 1 point on a share nine times in ten, but another choice of orbitals often changes a share by 10 to 60% of itself, and typically moves a centre by 0.1 eV, or by 0.3 for an early metal's d and 0.7 for a metal's p."}, "notes": ["Our DFT code projects the states on free atoms' orbitals, made orthogonal by Löwdin's method, and our own script averages over energy, so counts and shares are approximate.", "A shell's centre is the mean energy of the middle 80% of its filled states, over all its element's atoms, and its marks are the means around their 10% and 90% points. Its count includes its share of the bonds, so a formally empty shell has one too.", "Energies are from the Fermi level, and states are counted down to −12 eV, or −17 for Ta 5d and Al 3p. A shell may have gaps between its marks, so its centre is a mean and needn't be a level. Weight in a distant band can pull a mark far out, and the centre too.", "Densities of states are of both spins, and are converged to about 5%, except beside narrow peaks and in dips. Those at the Fermi level are averaged over about 0.1 eV, so beside a steep edge they take in its tail.", "The rest of the states lies in shells that aren't named, such as most elements' outer s, or in no orbital, as between the atoms. Most metals' empty p shells aren't projected on, so their neighbours' counts and shares take in part of that weight.", "These states are calculated without spin–orbit coupling, which would split Ta 5d.", "The remaining notes are on the crystal's structure and ground state.", "r²SCAN can give a metal moments that are too large, or that the real one lacks, and can choose the wrong order.", "r²SCAN's large moments on Mn made several metals' volumes over 5% too large in our tests."], "caution": "The crystal's structure or ground state is in some doubt; see the notes after the results.", "structure": {"cell": {"a": 2.788, "c": 18.601}, "sites": [["Ta", "1a", 0, 0, 0], ["Mn", "1d", 0.5, 0.5, 0.5], ["Mn", "2h", 0.5, 0.5, 0.1106], ["Mn", "2h", 0.5, 0.5, 0.3079], ["Al", "2g", 0, 0, 0.2124], ["Al", "2g", 0, 0, 0.4038]], "relaxed_in": "r²SCAN", "starting_structure": "a calculated one from the Alexandria database"}, "values": {"filled_shells": {"Ta 5d": {"electrons_per_atom": 4.2, "centre_eV": -2.22, "lower_mark_eV": -4.3, "upper_mark_eV": -0.5}, "Mn 3d": {"electrons_per_atom": 5.8, "centre_eV": -2.54, "lower_mark_eV": -4.3, "upper_mark_eV": -0.8}, "Al 3p": {"electrons_per_atom": 2.5, "centre_eV": -3.69, "lower_mark_eV": -7.5, "upper_mark_eV": -0.9}}, "states_at_the_fermi_level_per_eV_per_atom": 0.39, "mean_states_per_eV_per_atom_in_ranges_from_the_fermi_level": {"−1.5 to 0 eV": 0.69, "−0.3 to 0 eV": 0.32, "0 to 0.3 eV": 0.56, "0 to 1.5 eV": 0.56}, "shares_at_the_fermi_level_percent": {"Mn 3d": 54, "Al 3p": 22, "Ta 5d": 14, "the rest": 10}, "states_at_the_fermi_level_per_eV_per_atom_of_its_element": {"Ta 5d": 0.53, "Mn 3d": 0.43, "Al 3p": 0.21}}, "ground_state": {"method": "r²SCAN", "program": "our DFT code", "energy_above_hull_meV_per_atom": 44, "magnetic_order": "antiferromagnetic"}, "notes_on_the_results": {"notes": ["Within 1.5 eV of the Fermi level the density of states, per eV and atom and averaged over about 0.1 eV, is highest (0.91) at the upper end of that range. Within 1.5 eV of the Fermi level it is lowest (0.31) at −0.15 eV.", "The remaining notes are on the crystal's structure and ground state.", "The crystal's relaxation moved far from the starting structure."]}, "run_times": {"this_property": ["Our DFT code, r²SCAN single point with density of states (20 atoms, 507 k-points, 1,587-point k-mesh for the density of states, spin-polarised): 78 s on 16 vCPUs (AMD EPYC)."]}}